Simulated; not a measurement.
{"formula": "SiC", "space_group": "P3m1", "property": "Pockels effect", "method": {"name": "r²SCAN perturbation theory for χ⁽²⁾, the Raman tensors, the Born charges and the vibrations at Γ, in a clamped cell at 0 K and at low optical frequency", "program": "The DFT code for χ⁽²⁾, the Raman tensors and the refractive indices for the vibrations, the Born charges and the clamped permittivity for the crystal's structure, with our own scripts for combining those by Veithen, Gonze and Ghosez's formula", "known_error": "In our tests on ten bulk crystals with gaps over 1.5 eV in r²SCAN, a main entry was typically 16% from the measured one and 0.6 to 1.3 times it, but three or four times off against films of AlN and GaN, and other entries were rougher."}, "notes": ["r is in Voigt's notation, with x along a and z along c. Symmetry gives the entries that aren't listed, and all change sign in the inverted crystal.", "Each largest value is over all polarisations of the light and directions of the field. The field's sense, which isn't given, is the one that makes r positive, and its parts' signs follow that.", "A field E changes the refractive index n by −n³rE/2.", "The remaining notes are on the crystal's structure and ground state.", "The gap in r²SCAN is typically 20 to 30% too narrow, by our tests."], "structure": {"cell": {"a": 3.078, "c": 45.335}, "sites": [["Si", "1a", 0, 0, 0], ["Si", "1a", 0, 0, 0.1111], ["Si", "1a", 0, 0, 0.2223], ["Si", "1a", 0, 0, 0.3334], ["Si", "1a", 0, 0, 0.4445], ["Si", "1a", 0, 0, 0.5556], ["Si", "1a", 0, 0, 0.6668], ["Si", "1a", 0, 0, 0.7779], ["Si", "1b", "1/3", "2/3", 0.0556], ["Si", "1b", "1/3", "2/3", 0.2778], ["Si", "1b", "1/3", "2/3", 0.5001], ["Si", "1b", "1/3", "2/3", 0.7224], ["Si", "1b", "1/3", "2/3", 0.889], ["Si", "1c", "2/3", "1/3", 0.1667], ["Si", "1c", "2/3", "1/3", 0.389], ["Si", "1c", "2/3", "1/3", 0.6112], ["Si", "1c", "2/3", "1/3", 0.8334], ["Si", "1c", "2/3", "1/3", 0.9445], ["C", "1a", 0, 0, 0.0417], ["C", "1a", 0, 0, 0.1528], ["C", "1a", 0, 0, 0.2639], ["C", "1a", 0, 0, 0.375], ["C", "1a", 0, 0, 0.4862], ["C", "1a", 0, 0, 0.5973], ["C", "1a", 0, 0, 0.7084], ["C", "1a", 0, 0, 0.8196], ["C", "1b", "1/3", "2/3", 0.0974], ["C", "1b", "1/3", "2/3", 0.3196], ["C", "1b", "1/3", "2/3", 0.5419], ["C", "1b", "1/3", "2/3", 0.7641], ["C", "1b", "1/3", "2/3", 0.9308], ["C", "1c", "2/3", "1/3", 0.2085], ["C", "1c", "2/3", "1/3", 0.4308], ["C", "1c", "2/3", "1/3", 0.653], ["C", "1c", "2/3", "1/3", 0.8751], ["C", "1c", "2/3", "1/3", 0.9862]], "relaxed_in": "r²SCAN", "starting_structure": "a calculated one from the Materials Project"}, "values": {"largest_r_pm_per_V": 0.31, "largest_n3r_pm_per_V": 5.26, "largest_n3r_over_the_permittivity_along_the_field_pm_per_V": 0.54, "of_the_largest_r": {"light_polarised": "at θ = 55° from z, at any φ", "field": "at θ = 64° from z and at the light's φ", "electrons_part_pm_per_V": 0.49, "ions_part_pm_per_V": -0.18, "clamped_permittivity_along_the_field": 9.88, "vibrations_that_give_most": [{"frequency_cm-1": 801, "part_pm_per_V": -0.18, "kinetic_energy": "70% on C and 30% on Si"}, {"frequency_cm-1": 800, "part_pm_per_V": -0.02, "kinetic_energy": "70% on C and 30% on Si"}]}, "r_pm_per_V": {"r51": 0.29, "r13": 0.28, "r33": -0.15, "r22": 0.0}, "electrons_parts_pm_per_V": {"r51": 0.53, "r13": 0.55, "r33": -0.85, "r22": 0.0}, "ions_parts_pm_per_V": {"r51": -0.24, "r13": -0.27, "r33": 0.7, "r22": 0.0}, "refractive_indices_for_light_polarised": {"across c": 2.561, "along c": 2.607}}, "measured": ["Measured on SiC (4H, P63mc): refractive index 2.659 (in the basal plane).", "Measured on SiC (phase not stated): refractive index 2.691 (at 589 nm, along c).", "Measured on SiC (moissanite, hexagonal, P63mc): refractive index 2.65 (single crystal, at 589 nm, in the basal plane).", "Measured on SiC (4H, P63mc): refractive index 2.712 (along c).", "Measured on SiC (phase not stated): refractive index 2.68 (at 496 nm, in the basal plane).", "Measured on SiC (6H, P63mc): refractive index 2.68 (at 620 nm, along c, 293 K)."], "ground_state": {"method": "r²SCAN", "program": "dft", "energy_above_hull_meV_per_atom": 0, "magnetic_order": "none"}, "notes_on_the_results": {"notes": ["The electrons' response keeps r²SCAN's own gap, which is about 2.7 eV on its k-mesh, though a mesh can miss the band edges. The cell is clamped, as above its acoustic resonances, so the part that a piezoelectric strain adds is left out.", "The product n³r is largest for about the same light and field as r.", "The ratio of n³r to the clamped permittivity along the field is largest for about the same light and field as r.", "The structure was relaxed with older ones. The vibrations and the Born charges have the older ones too."]}, "run_times": {"this_property": ["r²SCAN DFPT Γ-point phonons, permittivity and Born charges with their ground state (36 atoms, 64 k-points, further k-points of its own for the field's response): 85 s on 16 vCPUs (AMD EPYC).", "r²SCAN DFPT Raman tensors and χ⁽²⁾ with their ground state (36 atoms, 25 k-points, further k-points of its own for the field's response): 3.6 min on 16 vCPUs (Intel Xeon).", "Together these used 80 vCPU-minutes."]}}